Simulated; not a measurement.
{"formula": "Ga2AlVO6", "space_group": "C2/c", "property": "band gap", "method": {"name": "HSE06, without phonons or spin–orbit coupling", "program": "dft", "known_error": "In our tests on seven magnetic oxides of Ti or V, HSE06's gap was 0.9 to 2.2 eV wider than the measured one."}, "notes": ["Excitations within a partly filled d shell can absorb light far below this gap.", "Coordinates of k are in the reciprocal axes of the conventional cell.", "The remaining notes are on the crystal's structure and ground state.", "r²SCAN+U can choose the wrong magnetic order, or give one to a crystal that really has none."], "structure": {"cell": {"a": 9.393, "b": 8.611, "c": 5.131, "beta": 97.61}, "sites": [["Ga", "8f", 0.1886, 0.0963, 0.2981], ["Al", "4e", 0, 0.7685, 0.25], ["V", "4e", 0, 0.4091, 0.25], ["O", "8f", 0.1057, 0.2517, 0.089], ["O", "8f", 0.1121, 0.4044, 0.6277], ["O", "8f", 0.129, 0.0879, 0.6292]], "relaxed_in": "r²SCAN+U (U = 1 eV on V)", "starting_structure": "a calculated one from the Alexandria database"}, "values": {"band_gap_eV": 3.35, "gap_type": "direct", "valence_top_at": "zone-boundary point k = (1, 0, 0)", "conduction_bottom_at": "zone-boundary point k = (1, 0, 0)", "least_direct_gap_eV": 3.35, "sizes_of_the_largest_moments_within_atomic_spheres_μB": {"V": 1.5}}, "ground_state": {"method": "r²SCAN+U", "program": "dft", "energy_above_hull_meV_per_atom": 0, "band_gap_eV": 1.82, "magnetic_order": "antiferromagnetic"}, "run_times": {"this_property": ["HSE06 single point (20 atoms, 32 k-points, spin-polarised): 48 s on 16 vCPUs (AMD EPYC)."]}}